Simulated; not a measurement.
{"material": "Si₀.₄₃₇₅Ge₀.₅₆₂₅/Ge on Ge(110)", "family": "junctions of silicon, germanium and tin", "design": {"substrate": "Ge", "face": "110", "first": "Si0.4375Ge0.5625", "second": "Ge"}, "junction": "Si₀.₄₃₇₅Ge₀.₅₆₂₅/Ge on Ge(110)", "substrate": "Ge", "face": "110", "method": "VASP. Each layer is strained to the substrate's lattice and relaxed in r²SCAN+rVV10. Its band edges are HSE06's, plus the shift that spin–orbit coupling gives the valence edge in r²SCAN. A superlattice of the two, relaxed in r²SCAN, lines them up. An alloy's conduction edge is the centre of its lowest unfolded valley. Its valence edge comes from the centre of its cell's three top levels, split again by the standard three-band formula, with its parents' calculated splitting under this strain and the cell's own strength of spin–orbit coupling.", "check_against_measurements": {"summary": "Against 19 measured junctions on (001), the barrier for holes missed by 0.10 eV on average, which passed narrowly. Most were measured by only one laboratory each, 17 have pure silicon as one side, and only three differ in tin, by up to 10%. The four barriers for electrons all join silicon to alloys with at most 35% germanium, so those in germanium-rich or tin alloys are unchecked, as are junctions of germanium with its tin alloys, the (110) face and the gaps.", "properties": {"barrier for holes": {"bar": "met", "least_change_taken_as_resolved": "0.2 eV"}, "barrier for electrons": {"bar": "missed, with only four measured junctions against the six needed, though those were 0.05 eV off on average", "least_change_taken_as_resolved": "0.2 eV"}}}, "limits": "The atoms are at rest and the interfaces abrupt. Each layer is taken as coherent and uniform, whether or not it could be grown so. This method's gaps are mostly too small, by up to about 0.3 eV in cubic III–V compounds, 0.5 in cubic II–VI ones and 0.9 in ZnO, so it can close a narrow gap that is really open. Against the centre of the top levels in cells of 256 atoms, in r²SCAN without spin–orbit coupling, an alloy's valence edge was mostly within 0.04 eV, but up to 0.12 too low in alloys of very unlike anions, whose highest, partly localised level lay up to 0.18 above it. The small cell also mixes the valleys, so the conduction edge can lie 0.3 eV above the cell's lowest level, and is then uncertain by about 0.1.", "definition": "A barrier is the step in energy that a carrier meets in passing from the first layer into the second, as the mean of the superlattice's two interfaces. For electrons it is the second layer's conduction edge less the first's, and for holes the first layer's valence edge less the second's.", "barriers_eV": {"HSE06": {"electrons": 0.104, "holes": -0.213}, "HSE06 with spin–orbit coupling": {"electrons": 0.104, "holes": -0.282}}, "alignment_as_calculated": "of type II, with electrons in the first layer and holes in the second, whose edges lie 0.61 eV apart, though its smaller barrier is near enough to zero for the method's error to change the type", "first_layer": {"material": "Si0.4375Ge0.5625", "cell": "one special quasirandom structure of 32 atoms", "unstrained_a_by_Vegards_law_A": 5.555, "mean_strain_in_plane_percent": 1.71, "strain_along_growth_axis_percent": -0.91, "mean_tensile_stress_in_plane_GPa": 3.5, "mean_bond_lengths_A": {"Ge–Ge": 2.464, "Si–Ge": 2.419, "Si–Si": 2.383}, "band_gap_eV": {"HSE06": 0.921, "HSE06 with spin–orbit coupling": 0.894}, "HSE06_valleys_above_conduction_edge_eV": {"Δ": [0.0, 0.0, 0.04], "X": [0.14, 0.14, 0.06], "L": [0.09, 0.1, 0.36, 0.34], "Γ": [0.9]}, "splitting_of_top_two_valence_bands_from_its_parents_under_this_strain_eV": 0.17, "small_cells_own_highest_level_above_the_valence_edge_eV": 0.021, "structure_before_relaxing": {"cell_A": [[7.99, 0.0, 0.0], [0.0, 11.3, 0.0], [0.0, 0.0, 7.776]], "symbols": ["Si", "Ge", "Ge", "Si", "Ge", "Si", "Ge", "Si", "Si", "Si", "Ge", "Si", "Ge", "Si", "Ge", "Ge", "Ge", "Ge", "Si", "Si", "Ge", "Ge", "Si", "Ge", "Ge", "Ge", "Si", "Ge", "Ge", "Si", "Si", "Ge"], "positions_A": [[0.0, 0.0, 0.972], [0.0, 1.412, 2.916], [1.998, 2.825, 2.916], [1.998, 4.238, 0.972], [0.0, 0.0, 4.86], [0.0, 1.412, 6.804], [1.998, 2.825, 6.804], [1.998, 4.238, 4.86], [0.0, 5.65, 0.972], [0.0, 7.062, 2.916], [1.998, 8.475, 2.916], [1.998, 9.888, 0.972], [0.0, 5.65, 4.86], [0.0, 7.062, 6.804], [1.998, 8.475, 6.804], [1.998, 9.888, 4.86], [3.995, 0.0, 0.972], [3.995, 1.412, 2.916], [5.993, 2.825, 2.916], [5.993, 4.238, 0.972], [3.995, 0.0, 4.86], [3.995, 1.412, 6.804], [5.993, 2.825, 6.804], [5.993, 4.238, 4.86], [3.995, 5.65, 0.972], [3.995, 7.062, 2.916], [5.993, 8.475, 2.916], [5.993, 9.888, 0.972], [3.995, 5.65, 4.86], [3.995, 7.062, 6.804], [5.993, 8.475, 6.804], [5.993, 9.888, 4.86]]}, "structure_after_relaxing": {"cell_A": [[7.99, 0.0, 0.0], [0.0, 11.3, 0.0], [0.0, 0.0, 7.785]], "symbols": ["Si", "Ge", "Ge", "Si", "Ge", "Si", "Ge", "Si", "Si", "Si", "Ge", "Si", "Ge", "Si", "Ge", "Ge", "Ge", "Ge", "Si", "Si", "Ge", "Ge", "Si", "Ge", "Ge", "Ge", "Si", "Ge", "Ge", "Si", "Si", "Ge"], "positions_A": [[0.014, -0.007, 0.944], [-0.024, 1.428, 2.885], [1.989, 2.874, 2.912], [1.966, 4.291, 0.965], [-0.017, 0.019, 4.896], [-0.023, 1.426, 6.846], [1.959, 2.845, 6.82], [1.985, 4.265, 4.874], [-0.013, 5.643, 0.972], [-0.023, 7.054, 2.886], [1.957, 8.47, 2.881], [1.963, 9.917, 0.964], [0.016, 5.669, 4.865], [-0.024, 7.052, 6.843], [1.989, 8.439, 6.85], [1.985, 9.894, 4.874], [3.978, -0.038, 0.972], [4.019, 1.456, 2.904], [6.002, 2.843, 2.882], [6.028, 4.236, 0.966], [4.013, -0.008, 4.865], [4.02, 1.454, 6.826], [6.031, 2.816, 6.851], [6.006, 4.208, 4.873], [4.01, 5.612, 0.942], [4.018, 7.082, 2.905], [6.031, 8.439, 2.909], [6.028, 9.862, 0.964], [3.979, 5.642, 4.896], [4.017, 7.077, 6.825], [6.0, 8.41, 6.821], [6.007, 9.831, 4.873]]}}, "second_layer": {"material": "Ge", "cell": "four atoms", "unstrained_a_by_Vegards_law_A": 5.65, "mean_strain_in_plane_percent": 0.0, "strain_along_growth_axis_percent": -0.0, "mean_tensile_stress_in_plane_GPa": -0.1, "mean_bond_lengths_A": {"Ge–Ge": 2.447}, "band_gap_eV": {"HSE06": 0.812, "HSE06 with spin–orbit coupling": 0.716}, "HSE06_valleys_above_conduction_edge_eV": {"L": [-0.0, -0.0, 0.0, 0.0], "Γ": [0.09], "Δ": [0.24, 0.24, 0.24], "X": [0.44, 0.44, 0.44]}, "r2SCAN_splitting_of_top_two_valence_bands_eV": 0.0, "structure_before_relaxing": {"cell_A": [[3.995, 0.0, 0.0], [0.0, 5.65, 0.0], [0.0, 0.0, 3.995]], "symbols": ["Ge", "Ge", "Ge", "Ge"], "positions_A": [[0.0, 0.0, 0.999], [0.0, 1.412, 2.996], [1.998, 2.825, 2.996], [1.998, 4.238, 0.999]]}, "structure_after_relaxing": {"cell_A": [[3.995, 0.0, 0.0], [0.0, 5.65, 0.0], [0.0, 0.0, 3.995]], "symbols": ["Ge", "Ge", "Ge", "Ge"], "positions_A": [[0.0, 0.0, 0.999], [0.0, 1.412, 2.996], [1.998, 2.825, 2.996], [1.998, 4.238, 0.999]]}}, "superlattice_before_relaxing": {"cell_A": [[7.99, 0.0, 0.0], [0.0, 11.3, 0.0], [0.0, 0.0, 31.55]], "symbols": ["Si", "Ge", "Ge", "Si", "Ge", "Si", "Ge", "Si", "Si", "Si", "Ge", "Si", "Ge", "Si", "Ge", "Ge", "Ge", "Ge", "Si", "Si", "Ge", "Ge", "Si", "Ge", "Ge", "Ge", "Si", "Ge", "Ge", "Si", "Si", "Ge", "Si", "Ge", "Ge", "Si", "Ge", "Si", "Ge", "Si", "Si", "Si", "Ge", "Si", "Ge", "Si", "Ge", "Ge", "Ge", "Ge", "Si", "Si", "Ge", "Ge", "Si", "Ge", "Ge", "Ge", "Si", "Ge", "Ge", "Si", "Si", "Ge", "Ge", "Ge", "Ge", "Ge", "Ge", "Ge", "Ge", "Ge", "Ge", "Ge", "Ge", "Ge", "Ge", "Ge", "Ge", "Ge", "Ge", "Ge", "Ge", "Ge", "Ge", "Ge", "Ge", "Ge", "Ge", "Ge", "Ge", "Ge", "Ge", "Ge", "Ge", "Ge", "Ge", "Ge", "Ge", "Ge", "Ge", "Ge", "Ge", "Ge", "Ge", "Ge", "Ge", "Ge", "Ge", "Ge", "Ge", "Ge", "Ge", "Ge", "Ge", "Ge", "Ge", "Ge", "Ge", "Ge", "Ge", "Ge", "Ge", "Ge", "Ge", "Ge", "Ge", "Ge"], "positions_A": [[0.014, 11.293, 0.944], [7.966, 1.428, 2.885], [1.989, 2.874, 2.912], [1.966, 4.291, 0.965], [7.973, 0.019, 4.896], [7.967, 1.426, 6.846], [1.959, 2.845, 6.82], [1.985, 4.265, 4.874], [7.977, 5.643, 0.972], [7.967, 7.054, 2.886], [1.957, 8.47, 2.881], [1.963, 9.917, 0.964], [0.016, 5.669, 4.865], [7.967, 7.052, 6.843], [1.989, 8.439, 6.85], [1.985, 9.894, 4.874], [3.978, 11.262, 0.972], [4.019, 1.456, 2.904], [6.002, 2.843, 2.882], [6.028, 4.236, 0.966], [4.013, 11.292, 4.865], [4.02, 1.454, 6.826], [6.031, 2.816, 6.851], [6.006, 4.208, 4.873], [4.01, 5.612, 0.942], [4.018, 7.082, 2.905], [6.031, 8.439, 2.909], [6.028, 9.862, 0.964], [3.979, 5.642, 4.896], [4.017, 7.077, 6.825], [6.0, 8.41, 6.821], [6.007, 9.831, 4.873], [0.014, 11.293, 8.728], [7.966, 1.428, 10.67], [1.989, 2.874, 10.696], [1.966, 4.291, 8.75], [7.973, 0.019, 12.681], [7.967, 1.426, 14.63], [1.959, 2.845, 14.605], [1.985, 4.265, 12.659], [7.977, 5.643, 8.756], [7.967, 7.054, 10.671], [1.957, 8.47, 10.665], [1.963, 9.917, 8.748], [0.016, 5.669, 12.65], [7.967, 7.052, 14.628], [1.989, 8.439, 14.635], [1.985, 9.894, 12.659], [3.978, 11.262, 8.757], [4.019, 1.456, 10.689], [6.002, 2.843, 10.666], [6.028, 4.236, 8.751], [4.013, 11.292, 12.65], [4.02, 1.454, 14.61], [6.031, 2.816, 14.635], [6.006, 4.208, 12.658], [4.01, 5.612, 8.727], [4.018, 7.082, 10.69], [6.031, 8.439, 10.693], [6.028, 9.862, 8.749], [3.979, 5.642, 12.68], [4.017, 7.077, 14.61], [6.0, 8.41, 14.605], [6.007, 9.831, 12.657], [7.99, 0.0, 16.568], [7.99, 1.412, 18.565], [1.998, 2.825, 18.565], [1.998, 4.238, 16.568], [7.99, 0.0, 20.563], [7.99, 1.412, 22.561], [1.998, 2.825, 22.561], [1.998, 4.238, 20.563], [7.99, 0.0, 24.558], [7.99, 1.412, 26.556], [1.998, 2.825, 26.556], [1.998, 4.238, 24.558], [7.99, 0.0, 28.553], [7.99, 1.412, 30.551], [1.998, 2.825, 30.551], [1.998, 4.238, 28.553], [7.99, 5.65, 16.568], [7.99, 7.062, 18.565], [1.998, 8.475, 18.565], [1.998, 9.888, 16.568], [7.99, 5.65, 20.563], [7.99, 7.062, 22.561], [1.998, 8.475, 22.561], [1.998, 9.888, 20.563], [7.99, 5.65, 24.558], [7.99, 7.062, 26.556], [1.998, 8.475, 26.556], [1.998, 9.888, 24.558], [7.99, 5.65, 28.553], [7.99, 7.062, 30.551], [1.998, 8.475, 30.551], [1.998, 9.888, 28.553], [3.995, 0.0, 16.568], [3.995, 1.412, 18.565], [5.993, 2.825, 18.565], [5.993, 4.238, 16.568], [3.995, 0.0, 20.563], [3.995, 1.412, 22.561], [5.993, 2.825, 22.561], [5.993, 4.238, 20.563], [3.995, 0.0, 24.558], [3.995, 1.412, 26.556], [5.993, 2.825, 26.556], [5.993, 4.238, 24.558], [3.995, 0.0, 28.553], [3.995, 1.412, 30.551], [5.993, 2.825, 30.551], [5.993, 4.238, 28.553], [3.995, 5.65, 16.568], [3.995, 7.062, 18.565], [5.993, 8.475, 18.565], [5.993, 9.888, 16.568], [3.995, 5.65, 20.563], [3.995, 7.062, 22.561], [5.993, 8.475, 22.561], [5.993, 9.888, 20.563], [3.995, 5.65, 24.558], [3.995, 7.062, 26.556], [5.993, 8.475, 26.556], [5.993, 9.888, 24.558], [3.995, 5.65, 28.553], [3.995, 7.062, 30.551], [5.993, 8.475, 30.551], [5.993, 9.888, 28.553]]}, "superlattice_after_relaxing": {"cell_A": [[7.99, 0.0, 0.0], [0.0, 11.3, 0.0], [0.0, 0.0, 31.55]], "symbols": ["Si", "Ge", "Ge", "Si", "Ge", "Si", "Ge", "Si", "Si", "Si", "Ge", "Si", "Ge", "Si", "Ge", "Ge", "Ge", "Ge", "Si", "Si", "Ge", "Ge", "Si", "Ge", "Ge", "Ge", "Si", "Ge", "Ge", "Si", "Si", "Ge", "Si", "Ge", "Ge", "Si", "Ge", "Si", "Ge", "Si", "Si", "Si", "Ge", "Si", "Ge", "Si", "Ge", "Ge", "Ge", "Ge", "Si", "Si", "Ge", "Ge", "Si", "Ge", "Ge", "Ge", "Si", "Ge", "Ge", "Si", "Si", "Ge", "Ge", "Ge", "Ge", "Ge", "Ge", "Ge", "Ge", "Ge", "Ge", "Ge", "Ge", "Ge", "Ge", "Ge", "Ge", "Ge", "Ge", "Ge", "Ge", "Ge", "Ge", "Ge", "Ge", "Ge", "Ge", "Ge", "Ge", "Ge", "Ge", "Ge", "Ge", "Ge", "Ge", "Ge", "Ge", "Ge", "Ge", "Ge", "Ge", "Ge", "Ge", "Ge", "Ge", "Ge", "Ge", "Ge", "Ge", "Ge", "Ge", "Ge", "Ge", "Ge", "Ge", "Ge", "Ge", "Ge", "Ge", "Ge", "Ge", "Ge", "Ge", "Ge", "Ge", "Ge"], "positions_A": [[0.021, 11.279, 0.97], [7.969, 1.43, 2.892], [1.989, 2.87, 2.921], [1.967, 4.277, 0.975], [7.972, 0.016, 4.898], [7.968, 1.424, 6.846], [1.959, 2.843, 6.819], [1.984, 4.266, 4.877], [7.983, 5.623, 0.996], [7.97, 7.05, 2.89], [1.959, 8.462, 2.875], [1.965, 9.914, 0.963], [0.015, 5.668, 4.869], [7.967, 7.051, 6.844], [1.989, 8.436, 6.846], [1.984, 9.891, 4.868], [3.972, 11.268, 0.966], [4.018, 1.459, 2.901], [6.003, 2.84, 2.889], [6.024, 4.249, 0.994], [4.015, 11.287, 4.859], [4.021, 1.451, 6.822], [6.032, 2.813, 6.849], [6.007, 4.206, 4.877], [4.003, 5.6, 0.964], [4.017, 7.081, 2.911], [6.031, 8.431, 2.912], [6.026, 9.887, 0.996], [3.98, 5.639, 4.9], [4.018, 7.075, 6.828], [6.001, 8.407, 6.824], [6.008, 9.825, 4.875], [0.015, 11.29, 8.725], [7.966, 1.426, 10.664], [1.987, 2.875, 10.69], [1.965, 4.289, 8.745], [7.97, 0.015, 12.674], [7.964, 1.443, 14.604], [1.968, 2.823, 14.57], [1.986, 4.269, 12.65], [7.977, 5.639, 8.751], [7.967, 7.049, 10.661], [1.955, 8.466, 10.659], [1.962, 9.915, 8.743], [0.013, 5.669, 12.641], [7.966, 7.079, 14.596], [1.999, 8.425, 14.609], [1.985, 9.895, 12.65], [3.977, 11.26, 8.756], [4.02, 1.457, 10.689], [6.003, 2.842, 10.655], [6.028, 4.234, 8.744], [4.015, 11.282, 12.644], [4.022, 1.441, 14.605], [6.021, 2.804, 14.596], [6.006, 4.208, 12.639], [4.01, 5.61, 8.728], [4.019, 7.081, 10.692], [6.033, 8.433, 10.69], [6.028, 9.86, 8.749], [3.982, 5.637, 12.681], [4.021, 7.074, 14.609], [5.993, 8.417, 14.603], [6.007, 9.828, 12.65], [7.982, 0.015, 16.538], [7.987, 1.41, 18.555], [1.997, 2.83, 18.554], [1.994, 4.254, 16.558], [7.991, 0.004, 20.56], [7.99, 1.415, 22.56], [1.997, 2.829, 22.562], [1.998, 4.236, 20.559], [7.989, 0.003, 24.561], [7.99, 1.414, 26.561], [1.998, 2.826, 26.561], [1.997, 4.24, 24.563], [7.992, 0.006, 28.561], [7.993, 1.395, 30.578], [1.985, 2.849, 30.587], [1.996, 4.232, 28.564], [7.983, 5.67, 16.543], [7.987, 7.064, 18.56], [1.996, 8.48, 18.568], [1.993, 9.892, 16.57], [7.991, 5.651, 20.559], [7.99, 7.062, 22.561], [1.997, 8.477, 22.565], [1.998, 9.889, 20.568], [7.989, 5.654, 24.565], [7.989, 7.066, 26.566], [1.998, 8.478, 26.563], [1.997, 9.889, 24.563], [7.993, 5.65, 28.565], [7.992, 7.033, 30.586], [1.985, 8.489, 30.578], [1.996, 9.886, 28.564], [4.002, -0.008, 16.574], [3.998, 1.41, 18.567], [5.993, 2.831, 18.556], [5.998, 4.224, 16.537], [3.994, 0.006, 20.568], [3.995, 1.416, 22.565], [5.993, 2.829, 22.562], [5.992, 4.239, 20.559], [3.995, 0.002, 24.559], [3.995, 1.412, 26.557], [5.991, 2.828, 26.568], [5.993, 4.239, 24.565], [3.993, 0.011, 28.561], [3.993, 1.43, 30.558], [6.005, 2.838, 30.592], [5.994, 4.236, 28.574], [4.005, 5.662, 16.546], [3.998, 7.063, 18.558], [5.994, 8.482, 18.561], [5.997, 9.86, 16.535], [3.994, 5.653, 20.558], [3.995, 7.063, 22.558], [5.993, 8.477, 22.558], [5.992, 9.892, 20.56], [3.995, 5.652, 24.557], [3.995, 7.062, 26.555], [5.991, 8.48, 26.56], [5.993, 9.888, 24.558], [3.991, 5.654, 28.555], [3.991, 7.067, 30.553], [6.002, 8.466, 30.553], [5.994, 9.89, 28.561]]}, "run_times": ["r²SCAN+rVV10 relaxation of a strained layer in VASP, 2 runs (4 to 32 atoms): 65 to 1,194 s each on 16 vCPUs (Intel Xeon).", "r²SCAN and HSE06 levels of a strained layer in VASP, 2 runs (4 to 32 atoms): 246 to 1,545 s each on 16 vCPUs (Intel Xeon).", "r²SCAN levels of a strained layer, without and with spin–orbit coupling, in VASP, 2 runs (4 to 32 atoms): 62 to 474 s each on 16 vCPUs (AMD EPYC, Intel Xeon).", "r²SCAN relaxation of the superlattice in VASP (128 atoms): 1,950 s on 60 vCPUs (AMD EPYC)."]}